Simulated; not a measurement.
{"formula": "La6C2NS3", "space_group": "C2/m", "property": "relaxed structure and formation energy", "method": {"name": "r²SCAN", "program": "dft", "known_error": "On compounds other than oxides and halides in our tests, it missed measured formation enthalpies by 0.06 eV per atom and volumes by 1.6% on average. Its competing phases and elements may have used any of our builds. Put on one zero, their energies agreed within 0.13 meV per atom in nine of ten, but about one magnetic run in fifty ended in another state."}, "notes": ["A learned potential took the relaxation's first steps, and DFT finished it. No distortion of lower symmetry was looked for, except any that an order of spins or orbitals brings, so the crystal may be unstable against one.", "The hull is built from a list of measured and predicted phases of these elements, in the same method. Most of those were relaxed by a learned potential and then loosely by DFT, which in a few left the potential's cell as it was.", "The states at the Fermi level are averaged over about 0.1 eV.", "A label such as La1 counts that element's sites, in the structure's order.", "Our list of phases has no other structure of this formula, so none was compared."], "structure": {"cell": {"a": 6.859, "b": 11.875, "c": 7.15, "beta": 108.65}, "sites": [["La", "4i", 0.26, 0, 0.7843], ["La", "8j", 0.2376, 0.1657, 0.2153], ["C", "4g", 0, 0.3335, 0], ["N", "2a", 0, 0, 0], ["S", "2d", 0, 0.5, 0.5], ["S", "4h", 0, 0.1679, 0.5]], "relaxed_in": "r²SCAN", "before_relaxation": {"source": "a calculated one from the Alexandria database", "space_group": "C2/m", "cell": {"a": 6.852, "b": 11.865, "c": 7.138, "beta": 108.67}, "sites": [["La", "4i", 0.2595, 0, 0.7834], ["La", "8j", 0.2377, 0.1657, 0.2158], ["C", "4g", 0, 0.3336, 0], ["N", "2a", 0, 0, 0], ["S", "2d", 0, 0.5, 0.5], ["S", "4h", 0, 0.168, 0.5]]}}, "values": {"formation_energy_eV_per_atom": -1.561, "energy_above_hull_meV_per_atom": 28, "cohesive_energy_eV_per_atom": 5.93, "band_gap_eV": 0.0, "states_at_fermi_level_per_eV_per_atom": 0.2, "unenhanced_sommerfeld_coefficient_mJ_per_K2_per_mol_of_atoms": 0.47, "density_g_per_cm3": 5.82, "volume_Å3_per_atom": 22.99, "magnetic_order": "none", "dimensions_of_bonding": 3, "is_polar": false, "nearest_neighbours_Å": {"La–N": 2.7, "La–C": 2.72, "La–S": 2.99}, "neighbours": {"La1": "1 N at 2.71 Å, 2 C at 2.72 Å, 3 S (2 at 2.99 and 1 at 3.00 Å) and 9 La at 3.70 to 3.97 Å [LaNC₂S₃ octahedron, angles 83 to 94°]", "La2": "1 N at 2.70 Å, 2 C at 2.72 Å, 3 S at 2.99 Å and 9 La at 3.70 to 3.97 Å [LaNC₂S₃ octahedron, angles 83 to 94°]", "C": "6 La at 2.72 Å", "N": "6 La (4 at 2.70 and 2 at 2.71 Å)", "S1": "6 La (4 at 2.99 and 2 at 3.00 Å)", "S2": "6 La at 2.99 Å"}, "lowest_mixture_of_other_formulas": [{"formula": "La6CS5", "space_group": "C2/m", "share_of_atoms": 0.393, "formation_energy_eV_per_atom": -2.09, "structure_is_from": "Alexandria"}, {"formula": "La3N2S", "space_group": "P-3m1", "share_of_atoms": 0.25, "formation_energy_eV_per_atom": -1.852, "structure_is_from": "OQMD"}, {"formula": "La2C2S", "space_group": "C2/m", "share_of_atoms": 0.223, "formation_energy_eV_per_atom": -1.233, "structure_is_from": "our own calculations"}, {"formula": "La2C", "space_group": "R-3m", "share_of_atoms": 0.134, "formation_energy_eV_per_atom": -0.223, "structure_is_by_analogy": true}], "energy_above_that_mixture_meV_per_atom": 28}, "notes_on_the_results": {"notes": ["Through its 2 C, 1 N and 3 S, each La shares edges with 12 La, and corners with 6 La (La–N/C/S–La 179 to 180°).", "The formation energy is relative to double hcp La, graphite, N₂ molecules and orthorhombic S₈.", "No lower state came from starting with parallel spins."]}, "run_times": {"relaxation_and_ground_state": ["The learned potential PET-MAD, first guess at the structure, which DFT may not use (12 atoms): 13 s on 4 vCPUs (AMD EPYC).", "r²SCAN single point, 2 runs (12 atoms): 15 s (5×5×5 k-mesh, light settings) and 23 s (36 k-points, spin-polarised) on 4 vCPUs (AMD EPYC).", "r²SCAN single point, 3 runs (12 atoms): from 9 s (5×5×5 k-mesh, spin-polarised, light settings) to 17 s (336 k-points) on 16 vCPUs (AMD EPYC), summing to 39 s.", "r²SCAN relaxation (12 atoms, 160 k-points, 5 steps): 17 s on 16 vCPUs (AMD EPYC).", "r²SCAN single point with band energies (12 atoms, 180 k-points, bands at 222 k-points): 19 s on 16 vCPUs (AMD EPYC).", "Together these used 23 vCPU-minutes."]}}